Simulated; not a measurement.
{"series": "The residual resistivity of amorphous W–N–O with W:N about 3:2", "what_changes": "the share of O", "about": "These values are gathered from the members' own records, and the series may have further members that aren't given here. A pair of members is compared in the methods that have both. The methods disagree on it if two put it in opposite orders, each by more than any stated margin, and it's otherwise too close to tell if one is within that margin. Signs are counted likewise. A percentage is null where the mean size is within the margin. Agreement between methods doesn't show that they're right.", "quantities": [{"quantity": "the residual resistivity, in µΩ·cm", "methods_and_checks": ["The Kubo–Greenwood formula on plane-wave DFT in VASP, with our own extrapolation from an added scattering rate η to none, in three glasses of about 140 atoms that a learned potential quenched, with their atoms at rest after relaxations by a learned potential and then PBEsol. The cells' scatter leaves a value unsure by several per cent or more, in all the methods alike, so close members' order is unsure. We haven't tested the size of the glass's cell, or the speed of its quench. This method missed its lab check on glasses. r²SCAN (or PBEsol, for one with moments) was off by a factor of 1.5 on average, where our limit for passing is 1.35, against the measured resistivities of 14 amorphous alloys of transition metals with Si, Al or N. It was too low for 12 of them, and sevenfold too low for the richest in Si. It also put two of Ti with Si in the wrong order, among three pairs that differ only in composition. All were of two elements, only one had N, and none had Cu, Ru, Rh, Ir, B, C, O or two transition metals."], "members": [{"member": "10.0 at.% O", "r²SCAN": 287.0, "PBEsol": 263.0, "LDA": 260.0}, {"member": "25.0 at.% O", "note": "Above about 300 µΩ·cm, localisation and the functionals' too small gaps matter, so the true value may be far higher. A relaxation stopped early, with forces of up to 0.18 eV/Å and pressures of up to 0.0 GPa.", "r²SCAN": 403.0, "PBEsol": 359.0, "LDA": 355.0}], "agreement": {"margin": 10.0, "all methods": {"on_each_member's_sign": {"agree": 2, "disagree": 0}, "on_each_pair's_order": {"agree": 1, "disagree": 0}}, "PBEsol against r²SCAN": {"on_each_member's_sign": {"agree": 2, "disagree": 0}, "on_each_pair's_order": {"agree": 1, "disagree": 0}, "mean_difference": -34.0, "mean_absolute_difference_as_percent_of_the_mean_size": 9.9, "mean_absolute_difference_in_changes_between_members_as_percent_of_their_mean_size": 17.2}, "LDA against r²SCAN": {"on_each_member's_sign": {"agree": 2, "disagree": 0}, "on_each_pair's_order": {"agree": 1, "disagree": 0}, "mean_difference": -37.5, "mean_absolute_difference_as_percent_of_the_mean_size": 10.9, "mean_absolute_difference_in_changes_between_members_as_percent_of_their_mean_size": 18.1}}}]}